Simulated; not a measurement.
{"formula": "VCrNiIr", "space_group": "Pmmm", "property": "magnetic ordering temperature, exchange couplings and magnons", "method": {"name": "r²SCAN linear response, with a classical Monte Carlo", "program": "The DFT code and UppASD 6.0.2"}, "notes": ["The spins are turned slightly, with all the electrons free to relax, and the energy is mapped on E = −Σ J e·e over pairs of unit vectors, so a positive J favours parallel spins.", "The Curie–Weiss temperature is much rougher than an ordering temperature, and can have the wrong sign where couplings compete.", "A coupling's neighbours are the number of such pairs that an atom of its first site has, on average.", "The values leave out spin–orbit coupling.", "The remaining notes are on the crystal's structure and ground state.", "r²SCAN puts the magnetic metals Cr, Fe and Co too low in energy beside many of their compounds, so one that has been made can seem unstable, most of all where that element is among its competing phases.", "r²SCAN can give a metal moments that are too large, or that the real one lacks, and can choose the wrong order."], "caution": "Some of these results are doubtful; see the notes after them.", "values": {"curie_temperature_K": 583, "mean_field_temperature_K": 862, "curie_weiss_temperature_K": -448, "model_keeps_the_order": true, "magnon_bandwidth_meV": 500, "spin_wave_stiffness_meV_Å2": 661, "exchange_stiffness_pJ_per_m": 7.4, "mean_spins_with_what_they_induce_μB": {"V": 0.78, "Cr": 2.18}, "chief_couplings": [{"pair": "V–Cr", "distance_Å": 2.61, "neighbours": 4, "spins": "opposed", "J_meV": -49.8}, {"pair": "V–Cr", "distance_Å": 4.53, "neighbours": 8, "spins": "opposed", "J_meV": -4.6}, {"pair": "V–V", "distance_Å": 3.64, "neighbours": 2, "spins": "parallel", "J_meV": -7.3}, {"pair": "V–V", "distance_Å": 3.7, "neighbours": 2, "spins": "parallel", "J_meV": -3.0}, {"pair": "V–V", "distance_Å": 3.75, "neighbours": 2, "spins": "parallel", "J_meV": -8.3}, {"pair": "Cr–Cr", "distance_Å": 3.64, "neighbours": 2, "spins": "parallel", "J_meV": -2.0}, {"pair": "Cr–Cr", "distance_Å": 3.7, "neighbours": 2, "spins": "parallel", "J_meV": 14.6}, {"pair": "Cr–Cr", "distance_Å": 3.75, "neighbours": 2, "spins": "parallel", "J_meV": -25.7}, {"pair": "Cr–Cr", "distance_Å": 5.22, "neighbours": 4, "spins": "parallel", "J_meV": 6.7}, {"pair": "Cr–Cr", "distance_Å": 5.27, "neighbours": 4, "spins": "parallel", "J_meV": 9.8}]}, "structure": {"cell": {"a": 3.636, "b": 3.749, "c": 3.699}, "sites": [["V", "1a", 0, 0, 0], ["Cr", "1f", 0.5, 0.5, 0], ["Ni", "1g", 0, 0.5, 0.5], ["Ir", "1d", 0.5, 0, 0.5]], "relaxed_in": "r²SCAN", "starting_structure": "a calculated one from the Alexandria database"}, "ground_state": {"method": "r²SCAN", "program": "dft", "energy_above_hull_meV_per_atom": 57, "magnetic_order": "ferrimagnetic"}, "notes_on_the_results": {"notes": ["In this calculation it is a metal.", "All of one atom's couplings add up to: V +175, Cr +262 meV. In such a sum each counts as positive where it favours this order. The model fades them out between 12 and 24 Å, and each sum is of the faded ones, though the chief couplings are given whole. In the model, parallel spins lie 226 meV per spin above this order, with the structure held.", "In the model this order is stable against every small turn, so no spiral, canting or other order lies lower.", "Pairs with the small moments of V carry 72% of the couplings. Such moments change their size as they turn, which the model leaves out, so the temperatures are rough. Couplings that oppose this order cancel 37% of those that favour it. The Monte Carlo's figure is sensitive to errors in that share. In a ferrimagnet the Curie–Weiss temperature describes only the susceptibility far above the transition, and says little about the transition itself.", "The magnons are from linear spin-wave theory without anisotropy. Their stiffness is the geometric mean of three principal values that run from 340 to 1100 meV Å². The higher magnons would be broadened by the electrons' spin flips.", "The response is on a k-mesh of 2,000 points, with a smearing of 0.1 eV.", "A metal's distant couplings converge slowly. In our test on 142 metals of up to 16 atoms, by the force theorem, a k-mesh 1.5 times as fine, with the couplings faded out by 36 Å, changed the mean-field temperature by a median 1%. It changed those stiffnesses and magnon speeds that we would give as values by a median 3%, and one in ten by over 14%, and it reversed the order's stability against small turns in 9 of the metals."]}, "run_times": {"this_property": ["r²SCAN single point (4 atoms, 300 k-points, spin-polarised, light settings): 6 s on 4 vCPUs (AMD EPYC).", "r²SCAN single point with exchange couplings (4 atoms, 2,000 k-points, spin-polarised): 10 min on 8 vCPUs (Intel Xeon).", "UppASD, classical Heisenberg Monte Carlo temperature scan with the model's ground state and spin waves (2 spins and 2,312 couplings per cell, supercells of some thousands of spins): 6.8 min on 4 vCPUs (AMD EPYC).", "Together these used 1.8 vCPU-hours."]}}